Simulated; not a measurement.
{"formula": "Cr5Se8", "space_group": "P-3m1", "property": "Bader charges", "method": {"name": "r²SCAN, with Bader's analysis of the density", "program": "our DFT code", "known_error": "In our tests on over 100 crystals, our DFT code's and VASP's mean charges of an element differed by 0.01 e in the median, and by about 0.3 e at most, in perchlorates, where our DFT code's match a calculation with all the electrons."}, "notes": ["Sites are numbered by element in the order of the structure's list, and are given only where an element's atoms differ by 0.05 e or more.", "A Bader charge is not an oxidation state: in a salt it's usually smaller, and in an alloy it also counts how the atoms share the space.", "Our own script averages the atoms' charges, and gives any maximum of the density on a bond between two like atoms of a non-metal or metalloid to those atoms.", "Electrons between the atoms, as in an electride, count as an atom's unless the density has a maximum there.", "The remaining notes are on the crystal's structure and ground state.", "A non-collinear magnetic order, of which none was calculated, may be lower.", "Without a U, r²SCAN can turn an insulating sulfide or selenide with moments into a metal, as r²SCAN did GaV₄S₈ in our tests, though most such metals had no gap in HSE06 either.", "r²SCAN can give a metal moments that are too large, or that the real one lacks, and can choose the wrong order.", "r²SCAN's large moments on Cr made several metals' volumes over 5% too large in our tests."], "caution": "The crystal's structure or ground state is in some doubt; see the notes after the results.", "structure": {"cell": {"a": 7.287, "c": 5.727}, "sites": [["Cr", "1a", 0, 0, 0], ["Cr", "1b", 0, 0, 0.5], ["Cr", "3e", 0.5, 0, 0], ["Se", "2d", "1/3", "2/3", 0.2325], ["Se", "6i", 0.1663, 0.8337, 0.7518]], "relaxed_in": "r²SCAN", "starting_structure": "a guess, made by putting other elements into another crystal's structure, and relaxing or resizing it with learned potentials"}, "values": {"mean_charges_e": {"Cr": 1.23, "Se": -0.77}, "charges_of_unlike_sites_e": {"Cr1": 1.18, "Cr2": 1.23, "Cr3": 1.25, "Se1": -0.72, "Se2": -0.79}, "mean_basin_volumes_Å3": {"Cr": 10.5, "Se": 26.4}}, "ground_state": {"method": "r²SCAN", "program": "our DFT code", "energy_above_hull_meV_per_atom": 23, "magnetic_order": "ferrimagnetic"}, "notes_on_the_results": {"notes": ["The remaining notes are on the crystal's structure and ground state.", "Another structure of this formula, one from the Materials Project in space group C2/m, lies 18 meV per atom below the crystal.", "Against the structure on which the magnetic orders were first compared, the lowest one's relaxation strains the crystal by up to 3.7%."]}, "run_times": {"this_property": ["Our DFT code, r²SCAN single point with Bader charges (13 atoms, 432 k-points, spin-polarised): 41 s on 16 vCPUs (Intel Xeon)."]}}